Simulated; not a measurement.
{"step": "RuO(Cp)* → RuO* + (Cp)*", "abbreviations": {"Cp": "cyclopentadienyl, C5H5"}, "face": "Ru(10-11)", "about": "Part of a network of reactions for the thermal atomic layer deposition of Ru on itself. The slab was cut from the crystal at rev-vdW-DF2's lattice (a = 2.711, c = 4.276 Å), and is 6.5 Å thick, with its lowest 50% of atoms held. In rev-vdW-DF2 its surface energy is 10% above that of the lowest face that was tried, (0001). In rev-vdW-DF2's tests of this slab with Cl, CO and an adatom, a finer k-mesh than the energies' moved an energy of adsorption by up to 0.02 eV (1.0%), a wider cell (where the site was the same) by 0.008 eV (0.4%), and more held layers by 0.09 eV (4.8%), where the percentages are of those energies' mean size.", "method": "Plane-wave PAW DFT in our DFT code. rev-vdW-DF2 made the structures and vibrations, from starts that learned potentials proposed, and r²SCAN+rVV10, optB88-vdW and RPBE are single points on those structures. optB88-vdW is close kin to rev-vdW-DF2, so their agreement shows little, and RPBE has no dispersion, so it binds large fragments too weakly. A star marks what is adsorbed. Each fragment is alone in its cell on a clean face, where a film that grows is crowded and rough. Energies are electronic, with no zero-point energy unless they say so. The slab is Ru56, with its lowest 28 atoms held, in a cell of 0.93 nm² by 25 Å, with a dipole correction. Its k-mesh is 2×2 shifted for structures and 3×3 for energies, which are extrapolated from a Gaussian smearing of 0.2 eV. Each energy had a search for lower electronic states. rev-vdW-DF2's also tested for a magnet, and the other methods have spin only where it found one. Wavenumbers are with the slab held still, so by the reduced mass the stretch of a bond to one of its atoms is too low, by up to about half where that atom is much the lighter. Reactants and products are each at their lowest found, and apart, from runs that aren't among those timed here. Atoms count as bonded within 1.22 times the sum of their covalent radii plus 0.1 Å, and hollows of different stacking aren't told apart.", "search": "The learned potential PET-MAD began 32 scans, and refined the lowest, which it also tried at 24 other places. Another learned potential climbed from 32 copies of the lowest tops. A second search began from a low pose of RuO(Cp)* that DFT had relaxed. DFT tried 3 of the lowest paths, and a lower one may exist. Moves between sites and conformers are taken to be faster than the step. One calculator jumped between all these structures, which is the likely cause of any warning on its trajectory's energy.", "known_errors": ["Against 15 barriers of small molecules on Ru, Rh, Ir and NiAl, derived from measurements (three are those of functionals that match molecular beams, one of them RPBE), the mean absolute error was 0.41 eV (46% of the mean size) in rev-vdW-DF2, 0.50 (55%) in r²SCAN+rVV10, 0.35 (39%) in optB88-vdW and 0.16 (18%) in RPBE. On average rev-vdW-DF2 put the 7 from the gas 0.56 eV (77%) too low, the 5 splittings on the surface 0.29 eV (31%) too low and the 3 recombinations 0.28 eV (22%) too high. In rev-vdW-DF2, 29 differences between them of over 0.2 eV (0.87 on average) were 58% off, and 86% had the right sign. So rev-vdW-DF2 missed our pass mark (0.2 eV and 25%, with differences under 50% off and 85% right in sign). RPBE met it. Trends between faces are barely tested. No measured case had a halogen, a precursor or a large ligand, or was on Mo or a silicide.", "In all 26 whole reactions that were checked against tabulated enthalpies (of metal halides, carbonyls and RuO₄), all four methods put the way from the gaseous precursor to the film too far uphill, by a mean 1.6 to 1.9 eV a molecule (47% to 57% of the mean size). Their spread doesn't show this error, and how it's shared among the steps is unknown.", "A random 162 steps were searched again on PET-MAD alone, about three times as hard and from another seed. In rev-vdW-DF2 its top was over 0.1 eV lower (about 14% of a typical barrier) in 24, and that much higher in 11. Only 10 of the lower ones were converged saddles that lead to the products, and those were at most 0.5 eV lower.", "As a test of the program alone, VASP made r²SCAN+rVV10 single points on the same structures for 1099 steps of smaller fragments without spin. Its barriers differed from our DFT code's by a mean 0.004 eV (0.6% of their mean size), and by at most 0.03."], "outcome": "The top is a saddle that was converged on DFT's forces, with a negative curvature along its mode. DFT relaxations from its two sides gave the structures before and after it. Those could stop at 0.05 eV/Å, so either may be a shelf and no true minimum.", "top_above_the_reactants_eV": {"rev-vdW-DF2": 0.27, "r²SCAN+rVV10": 0.3, "optB88-vdW": 0.28, "RPBE": 0.33, "range": "0.06 eV, 20% of their mean size (0.03 eV without RPBE)"}, "reaction_energy_eV": {"rev-vdW-DF2": -0.34, "r²SCAN+rVV10": -0.36, "optB88-vdW": -0.25, "RPBE": -0.31, "range": "0.11 eV, 35% of their mean size (0.11 eV without RPBE)", "signs": "agree"}, "rates": {"about": "By transition-state theory, at kT/h over the highest in free energy of the top and the two sides, with no tunnelling, diffusion or count of equivalent paths. Where two fragments meet, a constant is per site, and is to be multiplied by both coverages. The adsorbate's atoms vibrate harmonically on a rigid slab, with imaginary modes and those under 50 cm⁻¹ raised to that, which understates the entropy of what is loosely bound.", "°C": [200, 300, 400], "forward": {"rev-vdW-DF2_zero_point_change_to_the_top_eV": -0.01, "rev-vdW-DF2_prefactor_over_the_top_at_300_°C_per_s": "4.9e+12", "log10_rate_constant_per_s": {"rev-vdW-DF2": [9.9, 10.4, 10.8], "r²SCAN+rVV10": [9.6, 10.2, 10.6], "optB88-vdW": [9.8, 10.3, 10.7], "RPBE": [9.2, 9.8, 10.3], "range": [0.7, 0.6, 0.5], "range_without_RPBE": [0.3, 0.2, 0.2]}}, "backward": {"rev-vdW-DF2_zero_point_change_to_the_top_eV": -0.01, "rev-vdW-DF2_prefactor_over_the_top_at_300_°C_per_s": "7.0e+12", "log10_rate_constant_per_s": {"rev-vdW-DF2": [6.4, 7.5, 8.4], "r²SCAN+rVV10": [5.8, 7.1, 8.0], "optB88-vdW": [7.2, 8.2, 8.9], "RPBE": [6.0, 7.2, 8.1], "range": [1.4, 1.1, 0.9], "range_without_RPBE": [1.4, 1.1, 0.9]}}}, "in_rev-vdW-DF2": {"apart": {"RuO(Cp)*": "Ru to 3 Ru; C to 1 Ru (×3); C to 2 Ru; O to 2 Ru", "RuO*": "Ru to 4 Ru; O to 2 Ru", "(Cp)*": "C to 1 Ru (×3); C to 2 Ru (×2)"}, "along_the_path": {"before": {"eV_against_the_top_on_the_structures_mesh": -0.1, "parting_Ru1–C2_Å": 2.37, "bonded": "Ru to 3 Ru; C to 1 Ru (×3); C to 2 Ru (×2); O to 2 Ru"}, "top": {"eV_against_the_top_on_the_structures_mesh": 0.0, "parting_Ru1–C2_Å": 2.53, "bonded": "Ru to 5 Ru; C to 1 Ru (×4); C to 2 Ru; O to 2 Ru"}, "after": {"eV_against_the_top_on_the_structures_mesh": -0.23, "parting_Ru1–C2_Å": 3.36, "bonded": "Ru to 4 Ru; C to 1 Ru (×3); C to 2 Ru (×2); O to 2 Ru"}}, "at_the_top": {"bonds_to_the_slab_Å": {"Ru1–Ru(s)": [2.37, 2.39, 2.91, 3.01, 3.07], "C2–Ru(s)": [2.2], "C4–Ru(s)": [2.22], "C6–Ru(s)": [2.25], "C8–Ru(s)": [2.34, 2.44], "C10–Ru(s)": [2.14], "O12–Ru(s)": [2.04, 2.05]}, "own_bonds_Å": {"Ru1–C2": 2.53, "C2–C4": 1.48, "C4–C6": 1.47, "C6–C8": 1.49, "C2–C10": 1.49, "C8–C10": 1.46, "Ru1–O12": 1.96}, "bader_charge_e": -1.07, "bader_charges_e": {"Ru1": 0.37, "C2": -0.21, "C4": -0.13, "C6": -0.14, "C8": -0.19, "C10": -0.12, "O12": -0.91}, "work_function_eV": {"clean": 5.2, "with_it": 4.3}, "d_band_centre_of_the_bonded_atoms_when_clean_eV": -1.38, "largest_move_of_a_slab_atom_Å": 0.14, "wavenumbers_cm-1": "73i 103 119 139 176 183 283 305 334 354 373 455 511 556 699 719 725 749 785 867 885 894 907 932 993 1018 1169 1217 1224 1277 1294 2732 3023 3047 3060 3093", "structure_Å": "Ru1 0.00 0.00 1.54; C2 2.38 0.60 2.15; H3 1.71 0.18 2.95; C4 3.67 -0.09 1.95; H5 3.88 -1.08 2.35; C6 4.74 0.91 1.79; H7 5.69 0.78 2.32; C8 4.08 2.25 1.84; H9 4.61 3.11 2.26; C10 2.65 2.06 2.12; H11 2.08 2.76 2.72; O12 -1.96 -0.05 1.57; Ru(s) 0.37 -1.53 -0.25; Ru(s) 0.36 1.44 -0.30; Ru(s) -2.27 1.37 0.12; Ru(s) -2.31 -1.45 0.13; Ru(s) 2.51 -0.08 0.07; Ru(s) 5.16 -0.02 -0.22; Ru(s) 5.27 2.66 -0.25; Ru(s) 2.61 2.70 0.07"}}, "notes_on_the_results": {"doubts": ["RuO(Cp)* has a ring that lies on the slab, and holds its Ru by only one carbon, so it's well on the way to splitting."]}, "run_times": ["a search for a fragment's poses with the learned potential PET-MAD (68 atoms): 448 s on 16 vCPUs (AMD EPYC).", "a search for a step's saddles with the learned potential PET-MAD, 3 runs (68 atoms): 673 to 1,639 s each on 16 vCPUs (AMD EPYC, Intel Xeon).", "rev-vdW-DF2 search for a saddle and its ends in our DFT code, with the learned potential PET-MAD choosing the steps, 3 runs (68 atoms): 1,043 to 5,585 s each on 16 vCPUs (AMD EPYC, Intel Xeon).", "rev-vdW-DF2 relaxation of a slab in our DFT code (56 atoms): 27 s on 16 vCPUs (AMD EPYC).", "rev-vdW-DF2 single point on a slab in our DFT code, with a search for lower electronic states, 3 runs (56 to 68 atoms): 19 to 386 s each on 16 vCPUs (AMD EPYC).", "r²SCAN+rVV10 single point on a slab in our DFT code, with a search for lower electronic states, 2 runs (56 to 68 atoms): 107 to 207 s each on 16 vCPUs (AMD EPYC, Intel Xeon).", "optB88-vdW single point on a slab in our DFT code, with a search for lower electronic states, 2 runs (56 to 68 atoms): 40 to 68 s each on 16 vCPUs (AMD EPYC, Intel Xeon).", "RPBE single point on a slab in our DFT code, with a search for lower electronic states, 2 runs (56 to 68 atoms): 29 to 32 s each on 16 vCPUs (AMD EPYC).", "searches for saddles and their ends with a learned potential, and not DFT (68 atoms): 30 s on one shared H100.", "rev-vdW-DF2 force constants of an adsorbate by finite differences in our DFT code, 2 runs (68 atoms): 419 to 672 s each on 16 vCPUs (AMD EPYC, Intel Xeon)."]}